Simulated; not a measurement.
{"formula": "C14H13NO", "space_group": "Pc", "property": "Bader charges", "method": {"name": "r²SCAN+rVV10, with Bader's analysis of the density", "program": "our DFT code", "known_error": "In our tests on over 100 crystals, our DFT code's and VASP's mean charges of an element differed by 0.01 e in the median, and by about 0.3 e at most, in perchlorates, where our DFT code's match a calculation with all the electrons."}, "notes": ["Sites are numbered by element in the order of the structure's list, and are given only where an element's atoms differ by 0.05 e or more.", "A Bader charge is not an oxidation state: in a salt it's usually smaller, and in an alloy it also counts how the atoms share the space.", "Our own script averages the atoms' charges, and gives any maximum of the density on a bond between two like atoms of a non-metal or metalloid to those atoms.", "The remaining notes are on the crystal's structure and ground state.", "In a crystal of molecules, the gap in r²SCAN+rVV10 was typically 35 to 45% narrower than by G₀W₀ in our tests."], "values": {"mean_charges_e": {"C": 0.03, "H": 0.16, "O": -1.23, "N": -1.23}, "charges_of_unlike_sites_e": {"C1": -0.02, "C2": -0.03, "C3": -0.04, "C4": -0.04, "C5": 0.0, "C6": -0.05, "C7": -0.05, "C8": 0.0, "C9": -0.04, "C10": -0.04, "C11": -0.03, "C12": -0.03, "C13": 0.34, "C14": 0.48, "H1": 0.06, "H2": 0.06, "H3": 0.04, "H4": 0.03, "H5": 0.06, "H6": 0.06, "H7": 0.05, "H8": 0.05, "H9": 0.44, "H10": 0.43, "H11": 0.62, "H12": 0.06, "H13": 0.06}, "mean_basin_volumes_Å3": {"C": 10.6, "H": 5.6, "O": 16.6, "N": 15.3}}, "structure": {"cell": {"a": 12.809, "b": 5.155, "c": 7.888, "beta": 97.27}, "sites": [["C", "2a", 0, 0.029, 0], ["C", "2a", 0.0024, 0.4175, 0.8308], ["C", "2a", 0.1043, 0.0669, 0.0637], ["C", "2a", 0.1073, 0.4533, 0.8956], ["C", "2a", 0.1611, 0.2802, 0.013], ["C", "2a", 0.2709, 0.3279, 0.0767], ["C", "2a", 0.3297, 0.1881, 0.1981], ["C", "2a", 0.4402, 0.2261, 0.2611], ["C", "2a", 0.4901, 0.046, 0.3778], ["C", "2a", 0.5015, 0.4302, 0.2094], ["C", "2a", 0.596, 0.0648, 0.4392], ["C", "2a", 0.6072, 0.4502, 0.2704], ["C", "2a", 0.6559, 0.2674, 0.3852], ["C", "2a", 0.9482, 0.2032, 0.8825], ["H", "2a", 0.1416, 0.0747, 0.6535], ["H", "2a", 0.1489, 0.3798, 0.3543], ["H", "2a", 0.3062, 0.4921, 0.0181], ["H", "2a", 0.2937, 0.0246, 0.256], ["H", "2a", 0.4446, 0.1135, 0.9196], ["H", "2a", 0.4669, 0.4231, 0.621], ["H", "2a", 0.6322, 0.0793, 0.0285], ["H", "2a", 0.6527, 0.3881, 0.7313], ["H", "2a", 0.7847, 0.2421, 0.5664], ["H", "2a", 0.7961, 0.4538, 0.4104], ["H", "2a", 0.8195, -0.0022, 0.8582], ["H", "2a", 0.9591, 0.1397, 0.5394], ["H", "2a", 0.9633, 0.4457, 0.239], ["O", "2a", 0.8454, 0.1677, 0.8165], ["N", "2a", 0.7652, 0.2802, 0.4395]], "relaxed_in": "r²SCAN+rVV10", "starting_structure": "a measured one from the Crystallography Open Database"}, "ground_state": {"method": "r²SCAN+rVV10", "program": "our DFT code", "energy_above_hull_meV_per_atom": 157, "magnetic_order": "none"}, "run_times": {"this_property": ["Our DFT code, r²SCAN+rVV10 single point with Bader charges (58 atoms, 80 k-points): 32 s on 16 vCPUs (AMD EPYC)."]}}